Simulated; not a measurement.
{"formula": "TlFe2Br8", "space_group": "C2/m", "property": "magnetic ground state among collinear orders", "method": {"name": "r²SCAN+U+rVV10 (U = 2.5 eV on Fe)", "program": "dft", "known_error": "On oxides and halides with a U in our tests, it told rightly whether a magnet has a net moment or is an antiferromagnet in 158 of 184, missed measured ordered moments by 0.3 μB on average, and gave an order to 10 of 11 that really have none. Its competing phases and elements may have used any of our builds. Put on one zero, their energies agreed within 0.13 meV per atom in nine of ten, but about one magnetic run in fifty ended in another state."}, "notes": ["The moments are spins alone, and a site's is that within a sphere whose radius is about 0.4 of its atom's shortest bond.", "A label such as Br1 counts that element's sites, in the structure's order.", "The values with spin–orbit coupling rest on a further run, with no atom moved and the spins started along c. All the others leave it out.", "In our tests on five chlorides and bromides, the gap in r²SCAN with a U was up to 1.5 eV too narrow."], "caution": "Some of these results are doubtful; see the notes after them.", "values": {"magnetic_order": "antiferromagnetic", "kind_of_order_is_decided_in_this_method": true, "net_moment_μB_per_formula_unit": 0.0, "site_moments_μB": {"Tl": [0.19, -0.19], "Fe": [3.82, -3.82], "Br1": [0.06, -0.06], "Br2": [0.15, -0.15], "Br3": [0.07, -0.07]}, "with_spin_orbit": {"sizes_of_spin_moments_μB": {"Tl": 0.19, "Fe": 3.82, "Br": 0.09}}, "without_it_on_the_same_k_points": {"sizes_of_spin_moments_μB": {"Tl": 0.19, "Fe": 3.82, "Br": 0.09}}, "list_of_orders": [{"order": "the ground state's order (spins opposed in all of the Fe–Fe pairs at 4.75 Å, none at 5.22 Å and none at 6.67 Å)", "energy_meV_per_magnetic_atom": -15.4}, {"order": "spins opposed in half of the Fe–Fe pairs at 4.75 Å, none at 5.22 Å and none at 6.67 Å", "energy_meV_per_magnetic_atom": -8.3}, {"order": "parallel spins", "energy_meV_per_magnetic_atom": 0}, {"order": "spins opposed in none of the Fe–Fe pairs at 4.75 Å, all at 5.22 Å and all at 6.67 Å", "energy_meV_per_magnetic_atom": 38}]}, "structure": {"cell": {"a": 13.702, "b": 7.89, "c": 6.671, "beta": 97.6}, "sites": [["Tl", "2a", 0, 0, 0], ["Fe", "4i", 0.1882, 0, 0.6359], ["Br", "4i", 0.1826, 0, 0.2795], ["Br", "4i", 0.3527, 0, 0.7654], ["Br", "8j", 0.0993, 0.2334, 0.7465]], "relaxed_in": "r²SCAN+U+rVV10 (U = 2.5 eV on Fe)", "starting_structure": "a calculated one from the Alexandria database"}, "ground_state": {"method": "r²SCAN+U+rVV10", "program": "dft", "energy_above_hull_meV_per_atom": 71}, "notes_on_the_results": {"notes": ["By their coarse meshes of k-points, the list's energies can be several meV off.", "The crystal's relaxation moved far from the starting structure.", "Spins are opposed in all of the Fe–Fe pairs at 4.75 Å and in none at 5.23 Å. The spins form alternating (010) layers, 3.9 Å apart.", "This is the lowest state found from 18 collinear starts. The list's distances and energies, per Fe, are from rougher runs with fewer k-points, on the structure relaxed from parallel spins. With the two compared states relaxed and with the full k-points, this state lies 16.5 meV per Fe below parallel spins. The list leaves out further states, from +47 up.", "The electrons with a U may settle in several states, and this is the lowest that a search found in this cell."]}}